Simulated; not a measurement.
{"formula": "La2Mg12In7", "space_group": "P-3", "property": "electric field gradients and quadrupole couplings", "method": {"name": "r²SCAN", "program": "dft", "known_error": "In our tests on 74 crystals, 83 quadrupole couplings of various elements lay typically 10% from the measured ones, and within 25% four times in five, though small ones can be far off."}, "notes": ["The gradients are for atoms at rest. Vzz is the tensor's principal value of largest size. A coupling is the size of eQVzz/h, for the isotope's tabulated quadrupole moment Q (Stone, IAEA, INDC(NDS)-0833, 2021). A site's number counts its element's sites in the structure's order.", "Spin–orbit coupling is left out, which can move the gradients at and beside In. In our tests it moved some heavy elements' by next to nothing, and Bi's in Bi₂Se₃ by over half."], "caution": "Some of these results are doubtful; see the notes after them.", "structure": {"cell": {"a": 11.604, "c": 4.534}, "sites": [["La", "2d", "1/3", "2/3", 0.2384], ["Mg", "6g", 0.042, 0.4283, 0.7495], ["Mg", "6g", 0.1111, 0.2676, 0.2503], ["In", "1a", 0, 0, 0], ["In", "6g", 0.1343, 0.7103, 0.7459]], "relaxed_in": "r²SCAN", "starting_structure": "a calculated one from the Alexandria database"}, "values": {"sites": {"La": {"Vzz_1e21_V_per_m2": -5.78, "asymmetry": 0.0, "isotope": "139La", "quadrupole_coupling_size_MHz": 28.8, "highest_NQR_line_MHz": 6.17}, "Mg1": {"Vzz_1e21_V_per_m2": -0.44, "asymmetry": 0.07, "isotope": "25Mg", "quadrupole_coupling_size_MHz": 2.1, "highest_NQR_line_MHz": 0.631}, "Mg2": {"Vzz_1e21_V_per_m2": 0.79, "asymmetry": 0.3, "isotope": "25Mg", "quadrupole_coupling_size_MHz": 3.8, "highest_NQR_line_MHz": 1.12}, "In1": {"Vzz_1e21_V_per_m2": 14.6, "asymmetry": 0.0, "Vzz_axis": "along c", "isotope": "115In", "quadrupole_coupling_size_MHz": 273, "highest_NQR_line_MHz": 45.5}, "In2": {"Vzz_1e21_V_per_m2": -2.34, "asymmetry": 0.09, "Vzz_axis": "at 87° to its shortest bond (to Mg)", "isotope": "115In", "quadrupole_coupling_size_MHz": 43.7, "highest_NQR_line_MHz": 7.28}}}, "ground_state": {"method": "r²SCAN", "program": "dft", "energy_above_hull_meV_per_atom": 31, "magnetic_order": "none"}, "notes_on_the_results": {"notes": ["At In2, a coarser mesh of k-points changes the gradient by 8%.", "By Löwdin's projections, In1's p orbital along the axis of Vzz holds 0.95 electrons, and the two across it 1.17 each on average; In2's p orbital along the axis of Vzz holds 1.19 electrons, and the two across it 1.18 each on average. These counts move charge from anions to cations, so they compare only between sites with like neighbours, and to about 0.03 electron. In our tests such counts followed large changes of a gradient, but not always those of about 10%.", "At La, Mg1 and Mg2, a coarser mesh of k-points may change the gradient by up to a quarter, or by 0.04 × 10²¹ V/m² where it is small."]}, "run_times": {"this_property": ["r²SCAN single point with electric field gradients, 2 runs (21 atoms): 21 s (192 k-points) and 26 s (375 k-points) on 16 vCPUs (AMD EPYC).", "r²SCAN single point (21 atoms, 192 k-points): 18 s on 16 vCPUs (AMD EPYC).", "Together these used 17 vCPU-minutes."]}}